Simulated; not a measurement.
{"material": "amorphous SiO₂/largely crystalline HfO₂ with an oxide layer of 50% Eu and 50% Nb", "family": "dipole layers between amorphous silica and largely crystalline hafnia", "design": {"dopant": "Eu", "codopant": "Nb", "share": 50}, "added_cations_1e14_per_cm2": {"Eu": 3.63, "Nb": 3.63}, "method": "Learned potentials made this structure. NEP89 quenched the two films, and PET-MAD relaxed them, and then, with every mass set to 25 u, melted the middle of the stack at 5000 K, held it at 3200 K for 4.5 ps, cooled it to 1400 K in 9 ps and then to 100 K, and relaxed it. r²SCAN in VASP at 420 eV (PAW, Γ point, dipole correction) then relaxed it for up to 12 steps, towards 0.12 eV/Å. Atoms tagged 0 stayed where the potentials put them, and those tagged 2 moved as one body. A threshold shift is the vacuum step of a blank, which is the same stack with a layer of HfO₂, less this stack's. The learned potential is poor for open 4f shells, so it melted Y in place of Eu, and only the DFT relaxation tells the two apart. There Eu is trivalent, with its 4f electrons held in the core, so their levels are left out of the gap. Our DFT code has no PAW file of Eu, Gd or Yb with 4f in the core, so VASP calculated these cells. The undoped ones are our DFT code's.", "check_against_measurements": "This method missed its check: for six elements, differences between mean shifts were 0.32 V off, where 0.25 was allowed and predicting no change gives 0.44. That supports a large change's direction, and not its size. The other quantities are unchecked. No measured shift was compared for Eu. No measured shift was compared for Nb.", "limits": "There is no silicon channel, gate metal or fixed charge, and the layer was put at the interface by hand. The potentials have no explicit long-range electrostatics. PET-MAD's energies favour large dipoles more than r²SCAN's do, so it probably exaggerates differences between layers. The slab's free faces can set its gap. The melt's height is fixed by an assumed volume for each oxide, which the added thickness mostly repeats.", "note": "This is one small glass. Its step scatters from glass to glass by 0.6 to 1.2 V, depending on the layer, so only the mean of many is a prediction. A state's shares are of its weight inside VASP's PAW spheres, and another division would give other shares.", "zero_of_the_shifts": "The blank only adds HfO₂ to HfO₂, which should shift nothing, yet its vacuum step lies 0.26 ± 0.05 V from that of the stack with no layer, for an unknown cause. So the zero of these shifts is unsure by about that much, and those from the blank were mostly more negative than the measured ones. This layer's mean shift is negative from the blank and positive from the stack with no layer, so the calculation doesn't show which way it moves a threshold.", "threshold_shift_of_all_cells_V": {"mean": -0.213, "standard_error": 0.067, "cells": 127, "mean_from_the_stack_with_no_layer": 0.052}, "r2SCAN": {"vacuum_step_hafnia_less_silica_eV": -2.545, "slab_gap_eV": 2.561, "highest_filled_state_shares": {"Si": 0.01, "O": 0.95, "Hf": 0.01, "Eu": 0.04, "Nb": 0.0}, "lowest_empty_state_shares": {"Si": 0.0, "O": 0.14, "Hf": 0.08, "Eu": 0.0, "Nb": 0.78}, "threshold_shift_V": 0.929, "largest_force_left_eV_per_angstrom": 0.127, "dopants": {"Eu": {"effective_coordination_number": 5.82, "oxygen_bond_angstrom": 2.313, "share_of_its_oxygens_on_Si": 0.22, "share_of_its_oxygens_on_Hf": 0.65}, "Nb": {"effective_coordination_number": 5.11, "oxygen_bond_angstrom": 1.974, "share_of_its_oxygens_on_Si": 0.05, "share_of_its_oxygens_on_Hf": 0.71}}, "Si_O_Si_bridges": 45, "oxygens_on_one_Si": 6, "O_O_bonds": 0}, "structure_from_the_learned_potentials": {"cell_angstrom": [10.5, 10.5, 29.0], "elements": "Si O Si O O O O O O Si O O O O Si Si O Si O Si O O O O Si O Si Si O O Si O O Si Si Si O O O Si O Si O O O Si Si Si Si O O O O O O O O O O O Si Si O O Si O O Si O O O O Hf O O O O O O O O O O O Hf Hf Hf O Hf O O O O O Hf Hf O O Hf O Hf O O O Hf O O O O Hf Hf O O Hf O O O O Hf Hf O O Hf Hf O O Hf O O Hf O O O Hf Hf O O O Hf O Hf O Hf O O O O Eu O Eu Nb O Nb O O O O O Nb O O Eu Eu O O O O Nb", "tags": "111010101100101011100001100001100000100110101101111001101110001000011100111121222112111212221112212122221211222122212111211211122111122112212222111111111111111111111111", "positions_angstrom": [[2.786, 8.073, 11.628], [0.146, 0.942, 10.17], [3.464, 5.486, 12.951], [9.895, 1.526, 5.962], [6.269, 2.298, 11.951], [2.95, 8.216, 5.24], [3.732, 6.784, 11.991], [3.954, 6.67, 8.665], [8.792, 1.709, 11.798], [10.329, 1.167, 11.769], [7.539, 0.433, 5.193], [5.524, 9.154, 5.165], [1.285, 7.411, 11.552], [8.316, 4.594, 7.605], [6.25, 9.751, 10.587], [4.426, 3.384, 8.488], [4.683, 2.998, 10.023], [7.249, 4.382, 8.814], [2.049, 2.682, 10.085], [0.412, 2.685, 6.505], [1.203, 8.597, 7.151], [1.874, 0.763, 8.129], [1.94, 2.366, 6.088], [7.36, 5.604, 9.899], [8.207, 5.714, 11.304], [10.326, 4.081, 5.94], [7.068, 9.426, 5.635], [8.041, 10.284, 8.235], [0.317, 2.795, 8.134], [5.653, 8.496, 9.754], [2.258, 2.875, 11.7], [9.375, 7.399, 7.185], [2.1, 6.208, 6.734], [9.219, 7.242, 5.568], [4.06, 9.236, 5.894], [2.875, 1.327, 6.939], [0.865, 2.328, 12.319], [3.12, 4.274, 8.159], [8.546, 5.795, 5.243], [7.7, 2.759, 11.318], [6.633, 9.567, 12.167], [1.636, 7.568, 5.961], [7.639, 6.554, 12.526], [5.764, 4.244, 8.134], [8.053, 4.188, 12.049], [4.889, 1.893, 11.174], [8.265, 1.59, 6.07], [4.246, 8.234, 8.966], [0.488, 6.79, 10.308], [7.622, 3.062, 9.731], [7.602, 10.182, 9.775], [0.289, 7.352, 5.035], [3.415, 0.221, 5.896], [9.762, 5.901, 10.882], [3.133, 8.645, 10.098], [9.588, 9.929, 7.899], [9.411, 3.584, 18.253], [5.141, 0.437, 10.519], [10.444, 10.403, 12.701], [7.849, 1.303, 7.649], [10.303, 8.498, 7.949], [2.657, 5.803, 8.209], [1.45, 5.953, 9.294], [7.112, 9.356, 7.267], [8.732, 4.411, 6.062], [4.313, 8.902, 7.446], [8.168, 8.371, 5.034], [1.078, 1.776, 9.154], [2.834, 9.169, 12.778], [10.392, 8.044, 9.475], [4.19, 2.051, 7.585], [7.878, 3.098, 5.569], [2.638, 1.669, 16.588], [2.444, 8.838, 18.27], [0.673, 3.372, 20.058], [9.467, 0.704, 18.417], [0.74, 4.271, 23.965], [2.514, 0.852, 18.661], [4.242, 4.271, 23.966], [0.741, 9.52, 23.966], [9.493, 1.862, 21.956], [4.56, 0.639, 20.225], [0.682, 6.004, 20.171], [7.741, 9.519, 23.965], [9.463, 2.163, 19.848], [2.39, 2.374, 19.921], [5.874, 7.346, 19.881], [4.243, 9.52, 23.966], [2.478, 7.372, 19.816], [5.992, 9.837, 22.146], [5.99, 1.864, 21.956], [9.493, 9.836, 22.145], [7.629, 8.672, 16.851], [4.311, 3.016, 16.361], [0.61, 4.816, 18.374], [2.491, 8.369, 23.536], [4.238, 7.08, 23.903], [9.287, 6.164, 18.279], [9.492, 3.12, 23.538], [4.222, 3.19, 19.774], [4.242, 5.705, 22.436], [7.744, 4.27, 23.966], [7.744, 7.078, 23.906], [4.243, 1.83, 23.913], [7.769, 4.723, 18.716], [2.491, 4.589, 22.147], [4.265, 0.483, 16.796], [1.028, 8.162, 15.512], [9.493, 4.584, 22.143], [5.992, 3.119, 23.539], [9.493, 8.369, 23.537], [7.703, 0.72, 20.292], [0.742, 7.078, 23.91], [4.243, 0.458, 22.44], [2.486, 7.115, 21.952], [4.17, 8.5, 20.165], [0.743, 1.829, 23.912], [7.726, 3.296, 20.176], [2.193, 6.668, 15.999], [7.875, 9.921, 18.461], [2.494, 1.867, 21.958], [2.116, 3.382, 17.914], [9.542, 7.427, 19.862], [2.492, 3.121, 23.54], [1.033, 0.19, 16.846], [0.77, 8.571, 20.101], [6.06, 2.08, 19.813], [5.993, 4.587, 22.148], [5.993, 7.113, 21.954], [4.138, 9.969, 18.616], [9.796, 8.755, 18.141], [6.528, 0.588, 15.059], [2.39, 6.077, 18.188], [7.743, 0.455, 22.438], [0.741, 5.706, 22.436], [0.669, 0.782, 20.259], [5.758, 8.309, 14.833], [7.742, 1.828, 23.908], [0.743, 0.457, 22.439], [7.718, 5.978, 20.34], [7.744, 5.704, 22.436], [9.495, 7.112, 21.954], [5.992, 8.37, 23.536], [2.493, 9.841, 22.149], [6.915, 3.195, 15.419], [4.326, 6.625, 16.474], [6.21, 6.098, 18.234], [1.424, 9.995, 14.139], [7.398, 6.256, 15.79], [4.269, 4.702, 18.111], [6.08, 7.414, 16.518], [7.735, 8.494, 19.871], [6.967, 9.537, 14.062], [4.884, 4.889, 13.395], [2.612, 5.905, 14.282], [8.589, 8.912, 14.458], [6.472, 0.908, 18.05], [6.254, 3.401, 18.074], [0.756, 10.098, 18.58], [2.222, 1.378, 14.789], [2.56, 4.397, 12.114], [9.459, 7.497, 16.196], [6.853, 4.982, 13.919], [0.534, 5.649, 16.453], [3.568, 1.957, 12.096], [5.628, 8.627, 18.165], [4.268, 5.978, 20.196], [5.928, 2.029, 16.369]]}, "structure_after_r2SCAN": {"cell_angstrom": [10.5, 10.5, 29.0], "elements": "Si O Si O O O O O O Si O O O O Si Si O Si O Si O O O O Si O Si Si O O Si O O Si Si Si O O O Si O Si O O O Si Si Si Si O O O O O O O O O O O Si Si O O Si O O Si O O O O Hf O O O O O O O O O O O Hf Hf Hf O Hf O O O O O Hf Hf O O Hf O Hf O O O Hf O O O O Hf Hf O O Hf O O O O Hf Hf O O Hf Hf O O Hf O O Hf O O O Hf Hf O O O Hf O Hf O Hf O O O O Eu O Eu Nb O Nb O O O O O Nb O O Eu Eu O O O O Nb", "tags": "111010101100101011100001100001100000100110101101111001101110001000011100111121222112111212221112212122221211222122212111211211122111122112212222111111111111111111111111", "positions_angstrom": [[2.819, 8.042, 11.56], [0.08, 0.919, 10.102], [3.447, 5.414, 12.76], [9.895, 1.526, 5.962], [6.266, 2.416, 11.972], [2.95, 8.216, 5.24], [3.742, 6.712, 11.819], [3.954, 6.67, 8.665], [8.732, 1.638, 11.752], [10.272, 1.113, 11.695], [7.539, 0.433, 5.193], [5.524, 9.154, 5.165], [1.299, 7.419, 11.545], [8.316, 4.594, 7.605], [6.27, 9.737, 10.563], [4.426, 3.384, 8.488], [4.674, 2.995, 10.026], [7.246, 4.375, 8.792], [2.059, 2.592, 10.061], [0.412, 2.685, 6.505], [1.203, 8.597, 7.151], [1.874, 0.763, 8.129], [1.94, 2.366, 6.088], [7.368, 5.59, 9.883], [8.242, 5.703, 11.262], [10.326, 4.081, 5.94], [7.068, 9.426, 5.635], [8.041, 10.284, 8.235], [0.317, 2.795, 8.134], [5.638, 8.505, 9.736], [2.214, 2.81, 11.664], [9.375, 7.399, 7.185], [2.1, 6.208, 6.734], [9.219, 7.242, 5.568], [4.06, 9.236, 5.894], [2.875, 1.327, 6.939], [0.801, 2.276, 12.256], [3.12, 4.274, 8.159], [8.546, 5.795, 5.243], [7.708, 2.74, 11.26], [6.731, 9.419, 12.089], [1.636, 7.568, 5.961], [7.628, 6.487, 12.505], [5.764, 4.244, 8.134], [8.176, 4.15, 11.95], [4.891, 1.927, 11.204], [8.265, 1.59, 6.07], [4.24, 8.234, 8.94], [0.498, 6.806, 10.294], [7.589, 3.03, 9.685], [7.613, 10.182, 9.771], [0.289, 7.352, 5.035], [3.415, 0.221, 5.896], [9.786, 5.913, 10.868], [3.117, 8.663, 10.053], [9.588, 9.929, 7.899], [9.525, 3.29, 18.036], [5.206, 0.456, 10.612], [10.377, 10.318, 12.58], [7.849, 1.303, 7.649], [10.303, 8.498, 7.949], [2.657, 5.803, 8.209], [1.456, 5.964, 9.294], [7.112, 9.356, 7.267], [8.732, 4.411, 6.062], [4.313, 8.902, 7.446], [8.168, 8.371, 5.034], [1.052, 1.748, 9.127], [2.912, 9.096, 12.742], [10.393, 8.06, 9.479], [4.19, 2.051, 7.585], [7.878, 3.098, 5.569], [2.741, 1.425, 16.362], [2.58, 8.53, 18.013], [0.781, 3.064, 19.83], [9.556, 0.422, 18.165], [0.857, 3.982, 23.703], [2.633, 0.552, 18.434], [4.358, 3.982, 23.703], [0.858, 9.231, 23.703], [9.61, 1.573, 21.694], [4.672, 0.342, 19.99], [0.778, 5.71, 19.952], [7.858, 9.23, 23.702], [9.566, 1.877, 19.6], [2.5, 2.076, 19.677], [5.97, 7.066, 19.651], [4.359, 9.231, 23.703], [2.596, 7.092, 19.587], [6.109, 9.548, 21.883], [6.107, 1.575, 21.694], [9.609, 9.548, 21.882], [7.701, 8.473, 16.542], [4.402, 2.716, 16.118], [0.717, 4.521, 18.159], [2.608, 8.08, 23.274], [4.355, 6.791, 23.641], [9.407, 5.851, 18.061], [9.609, 2.831, 23.276], [4.341, 2.872, 19.552], [4.359, 5.416, 22.173], [7.86, 3.981, 23.704], [7.861, 6.789, 23.644], [4.36, 1.541, 23.65], [7.882, 4.424, 18.481], [2.608, 4.3, 21.885], [4.318, 0.158, 16.528], [1.114, 7.907, 15.433], [9.609, 4.295, 21.881], [6.109, 2.83, 23.277], [9.609, 8.08, 23.274], [7.826, 0.423, 20.046], [0.858, 6.789, 23.647], [4.36, 0.169, 22.178], [2.603, 6.826, 21.69], [4.275, 8.22, 19.915], [0.859, 1.54, 23.649], [7.836, 2.995, 19.933], [2.29, 6.444, 15.872], [7.978, 9.621, 18.22], [2.61, 1.578, 21.695], [2.224, 3.086, 17.711], [9.638, 7.12, 19.621], [2.608, 2.832, 23.278], [1.156, -0.098, 16.589], [0.881, 8.264, 19.839], [6.169, 1.782, 19.579], [6.11, 4.298, 21.885], [6.109, 6.824, 21.691], [4.247, 9.694, 18.364], [9.846, 8.458, 17.93], [6.694, 0.214, 14.919], [2.472, 5.791, 18.009], [7.86, 0.166, 22.176], [0.858, 5.418, 22.174], [0.78, 0.491, 20.014], [5.893, 7.883, 14.566], [7.859, 1.539, 23.645], [0.86, 0.168, 22.177], [7.858, 5.677, 20.1], [7.861, 5.415, 22.174], [9.612, 6.823, 21.692], [6.108, 8.081, 23.273], [2.61, 9.552, 21.886], [7.02, 2.869, 15.199], [4.404, 6.326, 16.281], [6.317, 5.8, 18.056], [1.342, 9.804, 14.047], [7.494, 5.878, 15.697], [4.373, 4.397, 17.86], [6.169, 7.125, 16.32], [7.829, 8.182, 19.608], [7.181, 9.159, 13.914], [4.824, 4.734, 13.195], [2.643, 5.851, 14.103], [8.879, 8.577, 14.21], [6.521, 0.568, 17.856], [6.388, 3.087, 17.853], [0.857, 9.797, 18.335], [2.191, 1.264, 14.608], [2.469, 4.361, 11.986], [9.559, 7.151, 15.945], [6.815, 4.733, 13.757], [0.683, 5.324, 16.259], [3.553, 1.956, 12.104], [5.735, 8.336, 17.948], [4.375, 5.702, 19.984], [6.031, 1.677, 16.134]]}, "run_times": ["melt and quench of 2 cells with the learned potential PET-MAD, 64 runs (168 atoms): 2,501 to 6,194 s each on 4 vCPUs (AMD EPYC, Intel Xeon).", "r²SCAN relaxation in VASP, 128 runs (168 atoms): 1,434 to 18,487 s each on 16 vCPUs (AMD EPYC, Intel Xeon).", "HSE06 single point in VASP, 4 runs (168 atoms): 1,682 to 2,807 s each on 16 vCPUs (AMD EPYC, Intel Xeon)."]}